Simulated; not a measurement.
{"step": "CC(O)CO* → CC(C)O* + O*", "face": "Ir(100)", "about": "Part of a network of reactions for the thermal atomic layer deposition of Ir on itself. The slab was cut from the crystal at rev-vdW-DF2's lattice (a = 3.859 Å), and is 7.7 Å thick, with its lowest 60% of atoms held. In rev-vdW-DF2 its surface energy is 22% above that of the lowest face that was tried, (111). In rev-vdW-DF2's tests of this slab with Cl, CO and an adatom, a finer k-mesh than the energies' moved an energy of adsorption by up to 0.009 eV (0.5%), a wider cell (where the site was the same) by 0.02 eV (0.9%), and more held layers by 0.06 eV (3.3%), where the percentages are of those energies' mean size. This face is as it was cut. A real clean Ir(100) takes on a denser, nearly hexagonal top layer, which many adsorbates undo, and which wasn't calculated.", "method": "Plane-wave PAW DFT in our DFT code. rev-vdW-DF2 made the structures and vibrations, from starts that learned potentials proposed, and r²SCAN+rVV10, optB88-vdW and RPBE are single points on those structures. optB88-vdW is close kin to rev-vdW-DF2, so their agreement shows little, and RPBE has no dispersion, so it binds large fragments too weakly. A star marks what is adsorbed. Each fragment is alone in its cell on a clean face, where a film that grows is crowded and rough. Energies are electronic, with no zero-point energy unless they say so. The slab is Ir80, with its lowest 48 atoms held, in a cell of 1.19 nm² by 25 Å, with a dipole correction. Its k-mesh is 2×2 shifted for structures and 3×3 shifted for energies, which are extrapolated from a Gaussian smearing of 0.2 eV. Each energy had a search for lower electronic states. rev-vdW-DF2's also tested for a magnet, and the other methods have spin only where it found one. Wavenumbers are with the slab held still, so by the reduced mass the stretch of a bond to one of its atoms is too low, by up to about half where that atom is much the lighter. Reactants and products are each at their lowest found, and apart, from runs that aren't among those timed here. Atoms count as bonded within 1.22 times the sum of their covalent radii plus 0.1 Å, and hollows of different stacking aren't told apart.", "search": "The learned potential PET-MAD began 18 scans and 40 guesses with the bonds half made, and refined the lowest, which it also tried at 24 other places. Another learned potential climbed from 32 copies of the lowest tops. DFT tried 2 of the lowest paths, and a lower one may exist. Moves between sites and conformers are taken to be faster than the step. One calculator jumped between all these structures, which is the likely cause of any warning on its trajectory's energy.", "known_errors": ["Against 15 barriers of small molecules on Ru, Rh, Ir and NiAl, derived from measurements (three are those of functionals that match molecular beams, one of them RPBE), the mean absolute error was 0.41 eV (46% of the mean size) in rev-vdW-DF2, 0.50 (55%) in r²SCAN+rVV10, 0.35 (39%) in optB88-vdW and 0.16 (18%) in RPBE. On average rev-vdW-DF2 put the 7 from the gas 0.56 eV (77%) too low, the 5 splittings on the surface 0.29 eV (31%) too low and the 3 recombinations 0.28 eV (22%) too high. In rev-vdW-DF2, 29 differences between them of over 0.2 eV (0.87 on average) were 58% off, and 86% had the right sign. So rev-vdW-DF2 missed our pass mark (0.2 eV and 25%, with differences under 50% off and 85% right in sign). RPBE met it. Trends between faces are barely tested. No measured case had a halogen, a precursor or a large ligand, or was on Mo or a silicide.", "No measured case had B, Si, P, a bare cluster or a C–C scission, and the error in an energy of formation grows with each atom.", "A random 162 steps were searched again on PET-MAD alone, about three times as hard and from another seed. In rev-vdW-DF2 its top was over 0.1 eV lower (about 14% of a typical barrier) in 24, and that much higher in 11. Only 10 of the lower ones were converged saddles that lead to the products, and those were at most 0.5 eV lower.", "As a test of the program alone, VASP made r²SCAN+rVV10 single points on the same structures for 1099 steps of smaller fragments without spin. Its barriers differed from our DFT code's by a mean 0.004 eV (0.6% of their mean size), and by at most 0.03."], "outcome": "The top is a saddle that was converged on DFT's forces, with a negative curvature along its mode. DFT relaxations from its two sides gave the structures before and after it. Those could stop at 0.05 eV/Å, so either may be a shelf and no true minimum.", "top_above_the_reactants_eV": {"rev-vdW-DF2": 1.2, "r²SCAN+rVV10": 1.2, "optB88-vdW": 1.2, "RPBE": 1.5, "range": "0.30 eV, 24% of their mean size (0.00 eV without RPBE)"}, "reaction_energy_eV": {"rev-vdW-DF2": 0.37, "r²SCAN+rVV10": 0.26, "optB88-vdW": 0.34, "RPBE": 0.61, "range": "0.35 eV, 89% of their mean size (0.11 eV without RPBE)", "signs": "agree"}, "rates": {"about": "By transition-state theory, at kT/h over the highest in free energy of the top and the two sides, with no tunnelling, diffusion or count of equivalent paths. Where two fragments meet, a constant is per site, and is to be multiplied by both coverages. The adsorbate's atoms vibrate harmonically on a rigid slab, with imaginary modes and those under 50 cm⁻¹ raised to that, which understates the entropy of what is loosely bound.", "°C": [200, 300, 400], "forward": {"rev-vdW-DF2_zero_point_change_to_the_top_eV": -0.04, "rev-vdW-DF2_prefactor_over_the_top_at_300_°C_per_s": "5.4e+11", "log10_rate_constant_per_s": {"rev-vdW-DF2": [-0.5, 1.6, 3.1], "r²SCAN+rVV10": [-0.6, 1.6, 3.1], "optB88-vdW": [-0.6, 1.6, 3.1], "RPBE": [-3.7, -1.0, 0.9], "range": [3.2, 2.6, 2.2], "range_without_RPBE": [0.1, 0.0, 0.0]}}, "backward": {"rev-vdW-DF2_zero_point_change_to_the_top_eV": -0.03, "rev-vdW-DF2_prefactor_over_the_top_at_300_°C_per_s": "5.2e+12", "log10_rate_constant_per_s": {"rev-vdW-DF2": [4.2, 5.7, 6.8], "r²SCAN+rVV10": [3.0, 4.8, 6.0], "optB88-vdW": [3.8, 5.4, 6.5], "RPBE": [3.5, 5.2, 6.3], "range": [1.2, 0.9, 0.8], "range_without_RPBE": [1.2, 0.9, 0.8]}}}, "in_rev-vdW-DF2": {"apart": {"CC(O)CO*": "C to 4 Ir; C to 1 Ir", "CC(C)O*": "C to 2 Ir (×2)", "O*": "O to 2 Ir"}, "along_the_path": {"before": {"eV_against_the_top_on_the_structures_mesh": -0.93, "parting_C4–O5_Å": 1.34, "bonded": "C to 4 Ir; C to 2 Ir; O to 2 Ir"}, "top": {"eV_against_the_top_on_the_structures_mesh": 0.0, "parting_C4–O5_Å": 1.96, "bonded": "C to 2 Ir (×2); O to 2 Ir"}, "after": {"eV_against_the_top_on_the_structures_mesh": -0.82, "parting_C4–O5_Å": 3.12, "bonded": "C to 2 Ir (×2); O to 2 Ir"}}, "at_the_top": {"bonds_to_the_slab_Å": {"C1–Ir(s)": [1.95, 1.95], "C4–Ir(s)": [1.97, 1.97], "O5–Ir(s)": [2.03, 2.03]}, "own_bonds_Å": {"C1–C2": 1.54, "C2–O3": 1.2, "C2–C4": 1.52}, "bader_charge_e": -1.17, "bader_charges_e": {"C1": -0.32, "C2": 1.07, "O3": -1.05, "C4": -0.19, "O5": -0.69}, "work_function_eV": {"clean": 5.81, "with_it": 6.3}, "d_band_centre_of_the_bonded_atoms_when_clean_eV": -2.02, "largest_move_of_a_slab_atom_Å": 0.13, "wavenumbers_cm-1": "384i 71 183 259 334 362 430 444 523 540 689 715 821 892 1713", "structure_Å": "C1 0.00 0.00 1.36; C2 0.00 1.18 2.35; O3 0.00 1.13 3.55; C4 0.00 2.33 1.35; O5 0.00 4.28 1.48; Ir(s) -1.37 -0.65 0.13; Ir(s) 1.37 -0.65 0.13; Ir(s) -1.46 2.10 0.04; Ir(s) 1.46 2.10 0.04; Ir(s) -1.39 4.78 0.09; Ir(s) 1.39 4.78 0.09"}}, "run_times": ["a search for a fragment's poses with the learned potential PET-MAD (85 atoms): 780 s on 16 vCPUs (AMD EPYC).", "a search for a step's saddles with the learned potential PET-MAD (85 atoms): 768 s on 16 vCPUs (AMD EPYC).", "rev-vdW-DF2 search for a saddle and its ends in our DFT code, with the learned potential PET-MAD choosing the steps (85 atoms): 855 s on 16 vCPUs (AMD EPYC).", "rev-vdW-DF2 relaxation of a slab in our DFT code (80 atoms): 58 s on 16 vCPUs (Intel Xeon).", "rev-vdW-DF2 single point on a slab in our DFT code, with a search for lower electronic states, 3 runs (80 to 85 atoms): 29 to 641 s each on 16 vCPUs (AMD EPYC, Intel Xeon).", "r²SCAN+rVV10 single point on a slab in our DFT code, with a search for lower electronic states, 2 runs (80 to 85 atoms): 193 to 721 s each on 16 vCPUs (AMD EPYC, Intel Xeon).", "optB88-vdW single point on a slab in our DFT code, with a search for lower electronic states, 2 runs (80 to 85 atoms): 49 to 72 s each on 16 vCPUs (AMD EPYC).", "RPBE single point on a slab in our DFT code, with a search for lower electronic states, 2 runs (80 to 85 atoms): 56 to 95 s each on 16 vCPUs (AMD EPYC, Intel Xeon).", "searches for saddles and their ends with a learned potential, and not DFT (85 atoms): 17 s on one shared H100.", "rev-vdW-DF2 force constants of an adsorbate by finite differences in our DFT code (85 atoms): 1,282 s on 16 vCPUs (Intel Xeon)."]}